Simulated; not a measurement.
{"formula": "Ga2O3", "crystal": "β-Ga2O3", "space_group": "C2/m", "property": "how much a point defect lowers the lattice thermal conductivity", "of": {"defect": "N on O's site", "site": "4i (0.4963, 0, 0.7561)", "charge": -1, "unpaired_electrons": 0, "guest's_distance_from_that_site_in_r²SCAN_Å": 0.07, "masses_amu": {"N": 14.0, "O": 16.0}, "1e20_per_cm3_as_percent_of_the_atoms": 0.11}, "series": ["Defects on O's site in β-Ga2O3, at a charge of −1, as scatterers of heat", "N on O's site in β-Ga2O3, at each charge, as a scatterer of heat", "N on O's site in different crystals, at a charge of −1, as a scatterer of heat"], "method": {"programs": "VASP 6.6.1 for the forces, phono3py 4.13 for three-phonon scattering and the Boltzmann equation, FourPhonon 1.3 for four-phonon scattering, and our own scripts for the sum over the three lowest branches, isotope scattering (by Tamura's formula), relaxations, force constants and T-matrix", "steps": ["The defect's spin and starting structure were taken from a separate search of ours in VASP, among several structures. By that search's energies in r²SCAN, set against HSE06's band edges, this is its stable charge for Fermi levels from 3.03 to 4.2 eV above the valence-band top, in a gap of 4.2 eV.", "It was relaxed in r²SCAN in supercells of 90 and 160 sites, and from r²SCAN's structure in HSE06 and in PBEsol in 90, each at that method's own lattice constants, in a uniform background charge. Its distances and stretching constants are given for the large supercell in r²SCAN, and for the small one in the other two.", "In each of those, force constants were calculated for the guest and its first neighbours, and for any far-moved or spin-bearing atoms and their neighbours, by moves of ±0.02 Å, with symmetry used for equivalent atoms. In r²SCAN's small supercell that was done for the nearest 16 atoms, out to about the second neighbours, and every method takes the outer ones' part from there. HSE06 and PBEsol take the change from the small supercell to the large one from r²SCAN. Further out, to about 9 Å, the change in the force constants comes from the defect's strain and the pure crystal's third-order constants.", "Each phonon's rate of scattering is the T-matrix's, which holds to all orders for one defect in an endless crystal (after Mingo and others, 2010). It's averaged over the defect's orientations, multiplied by the concentration, and added to the phonon's other rates. A rate that is given for a frequency is a weighted mean over the phonons within about 12% of it, each scaled to it as the fourth power (or within about 20% and as the square, for the pure crystal's). So near a sharp resonance it can be far from the rate at that very frequency. Mass and bonds interfere, so their separate parts don't add up to the whole. A resonance here is a frequency at which one scattering channel's phase shift rises through an odd multiple of π/2, where that channel scatters as strongly as it can. It may be sharp or very broad, and is counted only if the shift goes on by at least 0.1π before it falls back. The shifts are found with the crystal's spectrum smoothed over about 0.2% of its highest frequency, so a resonance that needs a sharper feature of that spectrum, such as a flat band's edge, isn't counted. In 200 tests on coarser grids of frequencies and wavevectors, 96% gave the same result within 3%. In the others the lowest resonance moved by up to 60%, or was found on only one grid.", "The pure crystal was relaxed in each method, at 0 K and with no thermal expansion. HSE06's was relaxed in r²SCAN with the hybrid's change in the forces and stress added, as found in a supercell of 90 atoms.", "Its harmonic force constants come from moving each atom by ±0.02 Å, in r²SCAN in a supercell of 160 atoms. HSE06's and PBEsol's are those, plus the method's own difference from r²SCAN in 90 atoms. Each supercell has one k-point, away from Γ, and a cutoff of 420 eV. The dipoles' long-range part has VASP's Born charges in PBEsol, and the electronic permittivity in r²SCAN from our DFT code. It's multiplied by 1.05 in HSE06 and 0.91 in PBEsol, as fitted to their distant force constants.", "Its third- and fourth-order constants were fitted to the forces in small, randomly shaken supercells, in r²SCAN and in PBEsol. HSE06 has no fit of its own. It takes r²SCAN's, with the third order multiplied by 0.99, the ratio of the two methods' cubic forces in one shaken supercell.", "The conductivity is the lattice's alone, with three-phonon, four-phonon and natural isotope scattering, and is a mean over directions unless one is named. Relaxation times were summed over a mesh of 2,990 wavevectors, except in the three lowest branches, which our own script summed over 6,000 distinct ones that crowd towards Γ. There the three- and four-phonon rates are interpolated, with the three-phonon ones near Γ calculated on meshes two and four times as fine. For longer waves than were calculated, both are taken to fall as the square of the frequency. What the full solution of the Boltzmann equation adds to the relaxation times' result was taken from a mesh of 126 wavevectors, and the tunnelling between branches was added."], "known_error": "This method missed our pass mark against measurements at 300 K. For 11 impurities that give few free carriers, r²SCAN's added thermal resistivity is typically off by a factor of 1.6, either way, where the mark was 1.5. The worst three are off by 2.5 to 3, and the conductivity itself typically by 22%. Of 21 pairs of their samples that differ clearly, 15 are in the right order. A twelfth impurity gave no result. No oxide is in that check. It's much worse for dopants that give free carriers. For five in Si, 3C-SiC and GaN, the measured added resistivity is typically four times r²SCAN's, and can be far more, probably because the carriers' own scattering is left out. So these values aren't those of a crystal with that many free carriers. The change in the force constants is cut off beyond the nearest atoms, in every method alike. Against r²SCAN's own forces for a frozen sound wave, on ten dopants, that put the bonds' part of the scattering off by about 10% in the middle of the acoustic band, and by a typical factor of 1.5 (2.7 at worst) at the lowest frequencies tested, either way. Against published calculations of 12 defects, r²SCAN's added resistivity is within 40% for nine. For three shallow dopants it's about two to four times smaller than theirs, which we haven't explained."}, "results": {"r²SCAN": {"mean_conductivity_at_300_K_without_free_carriers_W_per_m_K": {"pure": 19.0, "1e17 per cm³": 19.0, "1e18 per cm³": 19.0, "1e19 per cm³": 19.0, "1e20 per cm³": 18.4, "1e21 per cm³": 15.2}, "defects_per_cm3_that_lower_it_by": {"a tenth": 3.7e+20, "half": "over 1e21"}, "with_1e20_defects_per_cm3": {"fall_at_300_K_percent": 3.3, "added_thermal_resistivity_at_300_K_m_K_per_kW": 1.8, "conductivity_at_300_K_with_part_of_the_scattering_W_per_m_K": {"the change of mass alone": 19.0, "the change of the bonds alone": 18.4}, "other_conductivities_W_per_m_K": {"along a, at 300 K": {"pure": 14.1, "with_defects": 13.7}, "along b, at 300 K": {"pure": 24.5, "with_defects": 23.5}, "across a and b, at 300 K": {"pure": 18.6, "with_defects": 18.0}, "at 200 K": {"pure": 32.5, "with_defects": 30.7}, "at 400 K": {"pure": 13.6, "with_defects": 13.3}, "at 600 K": {"pure": 8.71, "with_defects": 8.59}, "with boundaries that limit free paths to 20 nm, at 300 K": {"pure": 6.17, "with_defects": 5.95}, "with boundaries that limit free paths to 100 nm, at 300 K": {"pure": 10.2, "with_defects": 9.76}, "with boundaries that limit free paths to 1000 nm, at 300 K": {"pure": 15.0, "with_defects": 14.4}}, "below_which_half_of_the_heat_is_carried_by_relaxation_times_at_300_K": {"frequency_THz": {"pure": 2.3}, "free_path_nm": {"pure": 79}}, "mean_scattering_rates_of_phonons_at_300_K_per_ns": {"1 THz": {"by_the_defects": 0.038, "by_their_mass_alone": 6e-05, "by_their_bonds_alone": 0.038, "in_the_pure_crystal": 16}, "1.5 THz": {"by_the_defects": 0.2, "by_their_mass_alone": 0.00029, "by_their_bonds_alone": 0.21, "in_the_pure_crystal": 36}, "2 THz": {"by_the_defects": 1.0, "by_their_mass_alone": 0.001, "by_their_bonds_alone": 1.0, "in_the_pure_crystal": 63}, "3 THz": {"by_the_defects": 3.7, "by_their_mass_alone": 0.005, "by_their_bonds_alone": 3.8, "in_the_pure_crystal": 130}, "4 THz": {"by_the_defects": 18, "by_their_mass_alone": 0.019, "by_their_bonds_alone": 18, "in_the_pure_crystal": 210}, "6 THz": {"by_the_defects": 31, "by_their_mass_alone": 0.91, "by_their_bonds_alone": 30, "in_the_pure_crystal": 320}}}, "lowest_resonance": {"frequency_THz": 5.4}, "the_guest's_neighbours": [{"to": "2 Ga", "distance_Å": 1.81, "stretching_constant_eV_per_Å2": 18.8}, {"to": "1 Ga", "distance_Å": 1.85, "stretching_constant_eV_per_Å2": 14.9}], "O's_neighbours_in_the_pure_crystal": [{"to": "2 Ga", "distance_Å": 1.84, "stretching_constant_eV_per_Å2": 13.1}, {"to": "1 Ga", "distance_Å": 1.94, "stretching_constant_eV_per_Å2": 6.0}], "principal_stiffnesses_against_moving_that_atom_alone_eV_per_Å2": {"N": [4.2, 33.2, 35.0], "O in the pure crystal": [5.3, 22.5, 25.8]}}, "HSE06": {"mean_conductivity_at_300_K_without_free_carriers_W_per_m_K": {"pure": 16.4, "1e17 per cm³": 16.4, "1e18 per cm³": 16.4, "1e19 per cm³": 16.4, "1e20 per cm³": 15.9, "1e21 per cm³": 13.3}, "defects_per_cm3_that_lower_it_by": {"a tenth": 4e+20, "half": "over 1e21"}, "with_1e20_defects_per_cm3": {"fall_at_300_K_percent": 3.1, "added_thermal_resistivity_at_300_K_m_K_per_kW": 1.9, "conductivity_at_300_K_with_part_of_the_scattering_W_per_m_K": {"the change of mass alone": 16.4, "the change of the bonds alone": 15.9}, "other_conductivities_W_per_m_K": {"along a, at 300 K": {"pure": 12.1, "with_defects": 11.8}, "along b, at 300 K": {"pure": 20.9, "with_defects": 20.1}, "across a and b, at 300 K": {"pure": 16.3, "with_defects": 15.8}, "at 200 K": {"pure": 27.7, "with_defects": 26.3}, "at 400 K": {"pure": 11.8, "with_defects": 11.5}, "at 600 K": {"pure": 7.61, "with_defects": 7.52}, "with boundaries that limit free paths to 20 nm, at 300 K": {"pure": 5.65, "with_defects": 5.46}, "with boundaries that limit free paths to 100 nm, at 300 K": {"pure": 9.04, "with_defects": 8.69}, "with boundaries that limit free paths to 1000 nm, at 300 K": {"pure": 13.1, "with_defects": 12.6}}, "below_which_half_of_the_heat_is_carried_by_relaxation_times_at_300_K": {"frequency_THz": {"pure": 2.2}, "free_path_nm": {"pure": 74}}, "mean_scattering_rates_of_phonons_at_300_K_per_ns": {"1 THz": {"by_the_defects": 0.049, "by_their_mass_alone": 5.9e-05, "by_their_bonds_alone": 0.049, "in_the_pure_crystal": 21}, "1.5 THz": {"by_the_defects": 0.25, "by_their_mass_alone": 0.00029, "by_their_bonds_alone": 0.26, "in_the_pure_crystal": 47}, "2 THz": {"by_the_defects": 1.4, "by_their_mass_alone": 0.001, "by_their_bonds_alone": 1.4, "in_the_pure_crystal": 82}, "3 THz": {"by_the_defects": 4.6, "by_their_mass_alone": 0.0042, "by_their_bonds_alone": 4.7, "in_the_pure_crystal": 160}, "4 THz": {"by_the_defects": 22, "by_their_mass_alone": 0.015, "by_their_bonds_alone": 22, "in_the_pure_crystal": 280}, "6 THz": {"by_the_defects": 36, "by_their_mass_alone": 0.33, "by_their_bonds_alone": 36, "in_the_pure_crystal": 380}}}, "lowest_resonance": {"frequency_THz": 5.7}, "the_guest's_neighbours": [{"to": "2 Ga", "distance_Å": 1.8, "stretching_constant_eV_per_Å2": 18.8}, {"to": "1 Ga", "distance_Å": 1.85, "stretching_constant_eV_per_Å2": 14.9}], "O's_neighbours_in_the_pure_crystal": [{"to": "2 Ga", "distance_Å": 1.84, "stretching_constant_eV_per_Å2": 12.7}, {"to": "1 Ga", "distance_Å": 1.94, "stretching_constant_eV_per_Å2": 5.4}], "principal_stiffnesses_against_moving_that_atom_alone_eV_per_Å2": {"N": [4.7, 33.9, 35.5], "O in the pure crystal": [5.7, 21.9, 26.0]}}, "PBEsol": {"mean_conductivity_at_300_K_without_free_carriers_W_per_m_K": {"pure": 17.2, "1e17 per cm³": 17.2, "1e18 per cm³": 17.2, "1e19 per cm³": 17.1, "1e20 per cm³": 16.6, "1e21 per cm³": 13.8}, "defects_per_cm3_that_lower_it_by": {"a tenth": 3.7e+20, "half": "over 1e21"}, "with_1e20_defects_per_cm3": {"fall_at_300_K_percent": 3.3, "added_thermal_resistivity_at_300_K_m_K_per_kW": 2.0, "conductivity_at_300_K_with_part_of_the_scattering_W_per_m_K": {"the change of mass alone": 17.2, "the change of the bonds alone": 16.6}, "other_conductivities_W_per_m_K": {"along a, at 300 K": {"pure": 12.5, "with_defects": 12.2}, "along b, at 300 K": {"pure": 22.4, "with_defects": 21.6}, "across a and b, at 300 K": {"pure": 16.8, "with_defects": 16.2}, "at 200 K": {"pure": 29.1, "with_defects": 27.5}, "at 400 K": {"pure": 12.3, "with_defects": 12.1}, "at 600 K": {"pure": 7.93, "with_defects": 7.82}, "with boundaries that limit free paths to 20 nm, at 300 K": {"pure": 5.83, "with_defects": 5.62}, "with boundaries that limit free paths to 100 nm, at 300 K": {"pure": 9.48, "with_defects": 9.1}, "with boundaries that limit free paths to 1000 nm, at 300 K": {"pure": 13.8, "with_defects": 13.2}}, "below_which_half_of_the_heat_is_carried_by_relaxation_times_at_300_K": {"frequency_THz": {"pure": 2.2}, "free_path_nm": {"pure": 72}}, "mean_scattering_rates_of_phonons_at_300_K_per_ns": {"1 THz": {"by_the_defects": 0.052, "by_their_mass_alone": 6.8e-05, "by_their_bonds_alone": 0.052, "in_the_pure_crystal": 18}, "1.5 THz": {"by_the_defects": 0.27, "by_their_mass_alone": 0.00033, "by_their_bonds_alone": 0.28, "in_the_pure_crystal": 40}, "2 THz": {"by_the_defects": 1.5, "by_their_mass_alone": 0.0012, "by_their_bonds_alone": 1.5, "in_the_pure_crystal": 70}, "3 THz": {"by_the_defects": 4.6, "by_their_mass_alone": 0.0074, "by_their_bonds_alone": 4.8, "in_the_pure_crystal": 140}, "4 THz": {"by_the_defects": 20, "by_their_mass_alone": 0.021, "by_their_bonds_alone": 22, "in_the_pure_crystal": 230}, "6 THz": {"by_the_defects": 27, "by_their_mass_alone": 1.5, "by_their_bonds_alone": 28, "in_the_pure_crystal": 350}}}, "lowest_resonance": {"frequency_THz": 4.4}, "the_guest's_neighbours": [{"to": "2 Ga", "distance_Å": 1.81, "stretching_constant_eV_per_Å2": 17.9}, {"to": "1 Ga", "distance_Å": 1.85, "stretching_constant_eV_per_Å2": 14.3}], "O's_neighbours_in_the_pure_crystal": [{"to": "2 Ga", "distance_Å": 1.84, "stretching_constant_eV_per_Å2": 12.2}, {"to": "1 Ga", "distance_Å": 1.94, "stretching_constant_eV_per_Å2": 5.6}], "principal_stiffnesses_against_moving_that_atom_alone_eV_per_Å2": {"N": [3.7, 31.7, 33.2], "O in the pure crystal": [4.6, 20.7, 24.1]}}}, "agreement": "At 300 K, 1e20 of these defects per cm³ lower the mean conductivity by 3.3% in r²SCAN, 3.1% in HSE06 and 3.3% in PBEsol. So the methods agree closely on the added resistivity, whose largest value is 1.09 times the smallest. Beside that of the O that it replaces, the guest's mean stiffness is 35% higher in r²SCAN, 38% higher in HSE06 and 39% higher in PBEsol. In every method the change of the bonds alone scatters more than that of mass. The lowest resonance is at 5.4 THz in r²SCAN, 5.7 THz in HSE06 and 4.4 THz in PBEsol.", "structure": {"host": {"cell_in_Å": {"r²SCAN": {"a": 12.276, "b": 3.047, "c": 5.822, "β": 103.8}, "HSE06": {"a": 12.285, "b": 3.042, "c": 5.807, "β": 103.736}, "PBEsol": {"a": 12.273, "b": 3.049, "c": 5.811, "β": 103.733}}, "sites_in_r²SCAN": [["Ga", "4i", 0.0907, 0.0, 0.295], ["Ga", "4i", 0.3412, 0.0, 0.1853], ["O", "4i", 0.1647, 0.0, 0.6094], ["O", "4i", 0.1733, 0.0, 0.0629], ["O", "4i", 0.4963, 0.0, 0.7561]], "starting_structure": "a measured one from the Crystallography Open Database"}, "the_guest's_place_in_r²SCAN_as_fractions_of_the_cell": [0.501, 0.0, 0.765], "nearby_atoms_in_r²SCAN_in_Å_from_the_guest_with_x_along_a_and_y_in_the_plane_of_a_and_b": [["N", 0.0, 0.0, 0.0], ["Ga", -0.98, -1.48, -0.32], ["Ga", -0.98, 1.48, -0.32], ["Ga", 1.84, 0.0, 0.24], ["O", -0.66, 0.0, 2.8], ["O", 1.73, -1.58, 1.72], ["O", 1.73, 1.58, 1.72], ["O", 2.32, -1.56, -0.89], ["O", 2.32, 1.56, -0.89], ["O", -2.4, -1.55, 0.97], ["O", -2.4, 1.55, 0.97], ["O", -1.54, -1.55, -2.12], ["O", -1.54, 1.54, -2.12], ["O", 0.77, 0.0, -2.97], ["O", -0.04, 3.07, -0.06], ["O", -0.04, -3.07, -0.06], ["Ga", 0.36, -1.52, 2.98], ["Ga", 0.36, 1.52, 2.98]]}, "notes": {"on all the methods": ["These values are for this defect alone, spread at random, with no clusters or precipitates. The higher concentrations may be far more than the crystal can dissolve.", "A charged defect comes with free carriers or with other defects that balance its charge, and their own scattering is left out, as is any heat that carriers conduct. For a shallow dopant, the free carriers can scatter more than the dopant does.", "The charge's pull on the ions is included only within the supercell. In 16 tests in r²SCAN, carrying it on to 11 Å by Coulomb's law typically raised the added resistivity by about 10% (from −4 to +21%), so it's probably a little low here, unless other charges screen that pull. The rates at the lowest frequencies typically rose by half, and at most nearly threefold, while some others fell. In 56 more tests it moved the lowest resonance by over 10% in about a tenth, and at most by a factor of two.", "Spin–orbit coupling is left out.", "In r²SCAN, the added resistivity at 1e20 per cm³ changes by 3.1% without the finest mesh of wavevectors, by relaxation times, and by 12% if the second neighbours' own force constants come from the strain alone.", "One of the pure crystal's shear moduli can be found from its long waves in two ways, which elasticity requires to agree. As speeds of sound, they differ by 8% in r²SCAN, probably from errors in the supercell's most distant force constants. ", "The pure crystal's own force constants and scattering rates were calculated once beforehand, in 1,291 core-hours, which the runs below leave out.", "VASP prints its BRMIX warning once in a charged cell's first, rough run, since that starts from neutral atoms' density. That one is harmless."]}, "run_times": ["r²SCAN relaxation in VASP (90 atoms): 1,396 s on 16 vCPUs (AMD EPYC).", "r²SCAN force constants in VASP, 5 runs (90 atoms): 1,607 to 2,959 s each on 16 vCPUs (AMD EPYC, Intel Xeon).", "the change in the force constants, and the supercell's stability, 4 runs: 2 to 3 s each on 4 vCPUs (AMD EPYC, Intel Xeon).", "r²SCAN relaxation in VASP (160 atoms): 1,578 s on 32 vCPUs (AMD EPYC).", "r²SCAN force constants in VASP, 3 runs (160 atoms): 2,361 to 3,730 s each on 32 vCPUs (AMD EPYC).", "the T-matrix, and the Boltzmann equation in phono3py, 3 runs: 133 to 149 s each on 16 vCPUs (AMD EPYC, Intel Xeon).", "the scattering's phase shifts, for any resonances, 3 runs: 38 to 67 s each on 16 vCPUs (AMD EPYC).", "HSE06 relaxation in VASP (90 atoms): 1,730 s on 32 vCPUs (Intel Xeon).", "HSE06 force constants in VASP, 3 runs (90 atoms): 3,041 to 3,382 s each on 32 vCPUs (AMD EPYC).", "PBEsol relaxation in VASP (90 atoms): 434 s on 16 vCPUs (AMD EPYC).", "PBEsol force constants in VASP (90 atoms): 1,224 s on 16 vCPUs (Intel Xeon)."]}